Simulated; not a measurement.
{"title": "SF₆ breaking its S–F bond, on bare TaC(100)", "sort": "an etchant's dissociation", "process": "chemical etching, by neutral molecules or atoms in a vacuum, with no ions, light or solvent", "equation": "the surface + SF₆(g) → 2 F (each on 1 Ta) + SF₄ (on 1 Ta), where S105–F108 is stretched by over a fifth, where the SF₄ is held only through its F, with no bond from its S to the surface", "notation": "A star marks an atom that is bound to the rest of the solid, a dot a dangling bond, and (g) one molecule or atom in the gas.", "surface": "bare TaC(100).", "molecules": ["SF₆, sulfur hexafluoride"], "series": [{"series": "A molecule breaks one of its bonds on a bare surface (the surface: bare TaC(100))", "what_changes": "the etchant", "here": "SF₆"}, {"series": "A molecule breaks one of its bonds on a bare surface (the etchant: SF₆)", "what_changes": "the surface and its site", "here": "bare TaC(100)"}], "method": {"slab": "The slab was cut from the bulk crystal, with 4 atomic layers. The lowest 2 are held at the bulk's places. For this record DFT relaxed all but the 52 held atoms of the slab's 104 (Ta₅₂C₅₂), in a periodic cell of 11.35 by 11.35 Å at 90° (1.29 nm²) that is 25 Å high.", "dft": "Plane-wave PAW DFT, with a cutoff of 570 eV (around which the plane waves fade out), a 4×4 mesh of k-points shifted from Γ by 0.5 and 0.5 of a step, Gaussian smearing of 0.2 eV and a dipole correction. Each gas is one molecule in a box, at the same cutoff. Structures were converged on r²SCAN+rVV10's own forces, to 0.03 eV/Å unless a doubt says otherwise, by our optimiser, in which a learned potential only chooses the next point. Each energy is then a single point with a search for lower electronic states, magnetic ones included. The values in rev-vdW-DF2 and RPBE are such single points on r²SCAN+rVV10's structures, and not those methods' own minima or saddles. RPBE has no dispersion term, so can put a state that dispersion binds, as it does a large adsorbed molecule, far too high.", "search": "Paths were searched with the potential PET-MAD (PET-MAD-S 1.6, learned from r²SCAN without spin), with D3(BJ) added. From 3 choices of reacting atoms it relaxed 106 poses with the bonds half made, tried to climb from 15 of them to saddles, and drove the bonds from 10 other starts, and found 14 paths, repeats included. The choices were of these sorts: with only F drawn to Ta; with F drawn to Ta and S to C; with F drawn to Ta and S to Ta. One of the lowest paths was then tried in DFT. A lower path, or another reaction altogether, may exist. Any barrier between the gas and the path's start wasn't searched for in DFT. Beside those counts, a second search from 26 new starts, with another learned potential, offered DFT no further path. The lowest product was sought from poses of the whole gas, and then by 639 relaxations in another learned potential, with the fragments set down at random sites or as in like cases' products. DFT relaxed 2 of the forms that those searches gave, and 3 more, built by rule from this or like cases' products. The times that are listed leave out those searches' runs on the potentials.", "zero_point_terms": "They are harmonic, from the vibrations of 13 atoms at and around the reacting bonds, with all the others held.", "warnings": "The optimiser's points go through the program's interface for dynamics, which can warn of a trajectory's energy whenever the search jumps to an unrelated structure. A real change of electronic state at a given structure shows against its single point, and is then listed as a doubt."}, "known_errors": ["This sort of step hasn't been checked against measurements. Where 17 saddles from the same search were set against experiments, mostly for small molecules on silicon and metals, r²SCAN+rVV10's energy from the gas was off by 0.38 eV on average (70% of their mean size), and too low in 16. In a related check of 14 measured bonds of H, O, Cl and I atoms to metals, r²SCAN+rVV10 overbound by a mean 12% (28% in the four with a halogen), where RPBE erred by 5%.", "In a random 44 steps with a whole barrier, a harder search from another seed moved that by a mean 0.04 eV (3%), and lowered no highest saddle by over 0.05 eV, but in two it found only a barrier 0.3 or 0.5 eV (5 or 48%) higher. Of eight with a partial or stray path, it lowered one by 1.05 eV (75% of those barriers' mean). Of 11 with no barrier, it gave a saddle in one. ", "Energies are electronic ones, extrapolated to no smearing, with no zero-point, thermal or entropy terms and no spin–orbit coupling. They hold for this slab and coverage, and the slab's size wasn't varied for this case."], "doubts": ["Some of these results are doubtful; see the notes after them."], "reacting_bonds": {"mechanism_searched": "One S–F bond parts. The halves were drawn towards open atoms of the surface, but are free to end anywhere, or to part further.", "site_and_mechanism": "with only F drawn to Ta", "bonds_to_break": ["F106–S105"], "pairs_that_the_search_drew_together": ["Ta79–F106"]}, "outcome": "No barrier was found along this path. DFT followed it downhill to the reacted state. It starts 0.21 eV below the reactants apart, with the gas's nearest atom 3.8 Å from one of the surface's. The lowest product found in which four of the gas's bonds have parted is 4 F (each on 1 Ta) + SF₂ (on 1 Ta). A separate search gave no usable product with just one of the gas's bonds parted.", "values": [{"quantity": "barrier from the path's start to its end", "definition": "No saddle was found, in r²SCAN+rVV10. The other methods didn't test that.", "eV": {"r²SCAN+rVV10": 0.0}}, {"quantity": "reaction energy", "definition": "The energy of the path's end less that of the reactants apart. It's negative where the step releases energy. The product is the minimum in which this path ends, and may not be the lowest.", "eV": {"r²SCAN+rVV10": -5.61, "rev-vdW-DF2": -5.58, "RPBE": -4.83}, "agreement": "The slab's 2 methods with dispersion agree on the sign, and span 0.03 eV, or 1% of r²SCAN+rVV10's value. RPBE, without dispersion, has the same sign as r²SCAN+rVV10.", "zero_point_term_to_add_eV": {"r²SCAN+rVV10": -0.11}}, {"quantity": "reaction energy to the lowest product found", "definition": "The energy of a further splitting, to the lowest product of a separate search over sites and conformers, which a learned potential proposed and DFT relaxed. No path to that product was calculated. This case's series take this value. In it S105 is bonded to F111, F109 and Ta79; F106 is bonded to Ta86; F107 is bonded to Ta85; F108 is bonded to Ta91; F110 is bonded to Ta83.", "eV": {"r²SCAN+rVV10": -9.4, "rev-vdW-DF2": -9.13, "RPBE": -8.5}, "agreement": "The slab's 2 methods with dispersion agree on the sign, and span 0.27 eV, or 3% of r²SCAN+rVV10's value. RPBE, without dispersion, has the same sign as r²SCAN+rVV10."}], "states": {"about": "All of these are r²SCAN+rVV10's, unless a key names another method. An atom's number is its place in the cell, and a bonded neighbour is any atom within about 1.3 times the sum of the covalent radii, which at a saddle can be a mere contact. Energies count from the surface before the step, with any arriving gas far away. Where a molecule has no bound empty level, its LUMO is a state of its box. A d band's centre is taken from 10 eV below the Fermi level to 5 eV above. The dipole is the whole cell's, and is positive where its positive end is on top.", "in_order": [{"state": "the surface before the step", "is": "a minimum", "bonded_neighbours_Å": {"Ta79": "C66 2.07, C104 2.23, C101 2.23, C92 2.23, C102 2.23"}, "bader_charges_e": {"Ta79": 1.97}, "work_function_eV": 3.61, "d_band_centres_from_the_fermi_level_eV": {"Ta79": 0.15}, "dipole_e_Å": -0.22}, {"state": "the arriving gas", "is": "a molecule of SF₆", "lengths_Å": {"F106–S105": 1.57}, "bonded_neighbours_Å": {"S105": "F107 1.57, F111 1.57, F109 1.57, F110 1.57, F106 1.57, F108 1.57", "F106": "S105 1.57"}, "bader_charges_e": {"S105": 4.15, "F106": -0.69}, "homo_lumo_gap_eV": {"r²SCAN+rVV10": 8.23}}, {"state": "the path's start", "is": "no minimum, but the point from which DFT's free relaxation began, as the potential's search placed it", "energy_eV": -0.21, "lengths_Å": {"F106–S105": 1.58, "Ta79–F106": 3.77}}, {"state": "the path's end", "is": "a minimum", "energy_eV": -5.61, "lengths_Å": {"F106–S105": 2.55, "Ta79–F106": 1.96}, "bonded_neighbours_Å": {"Ta79": "F106 1.96, C102 2.22, C101 2.23, C104 2.24, C92 2.25, C66 2.27", "S105": "F111 1.55, F107 1.55, F109 1.59, F108 2.02", "F106": "Ta79 1.96"}, "bader_charges_e": {"Ta79": 2.31, "S105": 2.71, "F106": -0.73, "sum over the atoms from the gas": -1.47}, "work_function_eV": 3.89, "dipole_e_Å": -0.42, "other_bonds_since_the_reactants": "Ta82–F110 and Ta83–F108 formed, and S105–F110 parted"}]}, "structures": {"about": "Positions in Å of the reacting groups and the atoms that hold them, with the vacuum along +z. The minima and saddles are r²SCAN+rVV10's. The slab is periodic in its plane, so two bonded atoms may be printed a cell apart.", "the path's start": "C66 9.61 8.73 10.48; Ta79 9.61 8.73 12.55; Ta82 10.48 4.37 12.55; Ta83 12.23 6.99 12.55; C92 11.79 9.17 12.72; C101 7.42 8.30 12.72; C102 9.17 10.92 12.72; C104 10.05 6.55 12.73; S105 10.69 7.85 17.45; F106 10.10 8.75 16.29; F107 11.38 9.12 18.08; F108 11.98 7.58 16.59; F109 9.39 8.13 18.31; F110 9.99 6.59 16.81; F111 11.27 6.96 18.61", "the path's end": "C66 9.61 8.73 10.49; Ta79 9.60 8.75 12.76; Ta82 10.47 4.35 12.75; Ta83 12.25 6.99 12.65; C92 11.80 9.19 12.68; C101 7.41 8.30 12.69; C102 9.17 10.93 12.70; C104 10.04 6.55 12.67; S105 10.69 6.64 15.88; F106 9.60 8.63 14.72; F107 11.12 7.89 16.69; F108 12.33 7.01 14.77; F109 9.44 6.35 16.82; F110 10.43 4.45 14.72; F111 11.61 5.66 16.66"}, "notes_on_the_results": {"doubts": ["By the path's end, S105–F110 parted too. The search didn't ask for that, and the energies include it."]}, "run_times": ["search for the step's paths with the learned potential PET-MAD and D3(BJ) (111 atoms): 2,265 s on 16 vCPUs (Intel Xeon).", "starts for a second search with the learned potential PET-MAD and D3(BJ) (111 atoms): 316 s on 8 vCPUs (AMD EPYC).", "searches for saddles and their ends with a learned potential, and not DFT (111 atoms): 85 s on one shared H100.", "r²SCAN+rVV10 relaxation, with the learned potential PET-MAD choosing the steps, 8 runs (104 to 111 atoms): 489 to 5,696 s each on 32 vCPUs (AMD EPYC, AMD EPYC 9755, Intel Xeon, Intel Xeon 6975P-C).", "r²SCAN+rVV10 single point, with a search for lower electronic states, 10 runs (104 to 111 atoms): 1,286 to 2,917 s each on 32 vCPUs (AMD EPYC, AMD EPYC 9755, Intel Xeon, Intel Xeon 6975P-C).", "r²SCAN+rVV10 relaxation of a molecule in the DFT code, with the learned potential PET-MAD choosing the steps (7 atoms): 19 s on 8 vCPUs (AMD EPYC).", "r²SCAN+rVV10 single point of a molecule in the DFT code, with a search for lower electronic states (7 atoms): 17 s on 8 vCPUs (AMD EPYC).", "r²SCAN+rVV10 search for saddles and their ends in the DFT code, with the learned potential PET-MAD choosing the steps (111 atoms): 18,527 s on 32 vCPUs (Intel Xeon).", "rev-vdW-DF2 single point, with a search for lower electronic states, 3 runs (104 to 111 atoms): 994 to 1,144 s each on 32 vCPUs (AMD EPYC 9755, Intel Xeon).", "RPBE single point, with a search for lower electronic states, 3 runs (104 to 111 atoms): 645 to 1,172 s each on 32 vCPUs (AMD EPYC 9755, Intel Xeon).", "rev-vdW-DF2 single point of a molecule in the DFT code, with a search for lower electronic states (7 atoms): 13 s on 8 vCPUs (AMD EPYC).", "RPBE single point of a molecule in the DFT code, with a search for lower electronic states (7 atoms): 8 s on 8 vCPUs (AMD EPYC).", "r²SCAN+rVV10 force constants by finite differences in the DFT code, 2 runs (104 to 111 atoms): 3,562 to 8,945 s each on 32 vCPUs (Intel Xeon).", "r²SCAN+rVV10 force constants by finite differences in the DFT code (7 atoms): 94 s on 8 vCPUs (AMD EPYC)."]}